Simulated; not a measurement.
{"property": "XPS core-level shifts at a defect", "host": "quartz-type GeO₂", "formula": "GeO2", "space_group": "P3_121", "defect": "S on a site of O", "symbol": "S_O(0)", "charge": 0, "series": ["Core-level shifts of the host's atoms around a guest on a site of O in quartz-type GeO₂"], "method": "Every value is calculated by DFT, and not measured, in the plane-wave PAW program VASP 6.6.1. The cell has 126 sites, on a lattice from r²SCAN in our DFT code, with one mean-value k-point, a cutoff of 410 eV, a finer grid for the density than usual and the PAW files Ge_d_GW, O and S_GW. The start is the lowest state of this charge in an earlier search of many sites, shapes and spins, in r²SCAN and HSE06. Its relaxation is in the meta-GGA r²SCAN, as a closed shell. That state's bonds, charges and core levels are used to choose at most three atoms, within 5.5 Å of the defect. On that structure, r²SCAN, the screened hybrid HSE06 and the GGA PBEsol give each one's binding energy as the difference of two total energies (ΔSCF), without and with a whole core hole. Its electron leaves the cell, the valence electrons relax, and the atoms and the other core electrons are held. The hole has no spin, and there is no spin–orbit coupling. Such an energy holds a constant of the PAW file, so only its shift is given, from a reference in the same supercell. Our own code aligns each cell with the perfect one by its far atoms' core levels, and takes out the potential of a charged defect's images, as Kumagai and Oba's point charges (Phys. Rev. B 89, 195205) in the crystal's calculated static permittivity. Bader charges are from critic2, with the smooth valence density summed in the whole density's basins, so they can differ from all-electron ones. The warm-ups start from neutral atoms' density, which in a charged cell draws a harmless warning from VASP's mixer (BRMIX).", "definitions": "A positive shift is to a higher binding energy. It's that between two peaks of one sample, with one Fermi level, in the limit of few defects. A defect that moves the Fermi level also moves all the peaks together, which isn't counted. A charged defect's own potential is counted, with no screening by free carriers or by a nearby defect of the other sign. The initial-state part is from the Kohn–Sham core level in the ground state, and the screening part is the rest, which is negative where the electrons screen the hole better than at the reference. The final state is the one that an SCF with a closed shell reached, and there are no satellites, widths or intensities. Few atoms lie beside a dilute defect, so a shift doesn't show that its peak could be seen. A small v is a vacancy.", "lab_check": "This method missed its lab check, whose mark was a mean miss of 25%. On 36 shifts of a host's atom with one or two known bonds changed, r²SCAN's mean miss was 0.63 eV, or 56% of the measured shifts' mean size (59% in HSE06 and 52% in PBEsol). Of the 34 that were measured at 0.3 eV or more, it gave 33 the right sign and 1 almost no shift, but it gave the smaller shift of Si–H in silicon the wrong sign. All are lines of O, C, Si, Ge or As, so no metal's line was checked, and none was measured at a lone defect in a bulk crystal. They are of the same bond at a surface, at an interface or in a film, where its strain, screening and charge differ. Our shift was too large in 13 of the 14 where our defect was charged (mostly O–H), and too small in 15 of the 22 where it was neutral. On 6 shifts between two forms of a guest, mostly in heavily doped or implanted samples, r²SCAN's mean miss was 2.55 eV (89%), with every sign right. Most of that miss is from two shifts in SiO₂ between forms of opposite charge, which it made about 2.5 times too large.", "known_error": "In our tests in r²SCAN, a cell about twice as large moved 35 shifts at 16 charged defects by a mean 0.02 eV (1.5% of their mean size) and at most 0.08, and 12 shifts at 6 neutral ones by a mean 0.04 eV (6%) and at most 0.15, at a deep defect in silicon. A cutoff of 600 eV with harder PAW files for the light elements moved 20 shifts by a mean 0.01 eV (0.7%). Like atoms' core levels in the perfect cells differ by up to 0.04 eV, and mostly by under 0.01, so a shift of under 0.1 eV means little. Searching 61 defects again, with three times the random moves, found a lower state at 7 of their 183 stable charges (4%).", "notes": ["S's own line isn't given, as this defect is the reference for S's other forms in this crystal."], "lines": [{"line": "Ge 2p", "atom": "Ge3", "which": "the Ge whose bonds the defect changes most, or one of several such, which is on or near a site of its own, 2.2 Å from the nearest part of the defect", "neighbours_in_r²SCAN": "3 O at 1.75 to 1.76 Å and 1 S at 2.17 Å", "Bader_charge_in_r²SCAN_e": 2.26, "against": "the line of Ge in the perfect crystal", "shift_eV": {"r²SCAN": -0.16, "HSE06": -0.16, "PBEsol": -0.16}, "agreement_between_methods": "The three methods agree on the sign. They span 0.00 eV, or 0% of their mean size.", "parts_in_r²SCAN_eV": {"initial_state": 0.15, "screening": -0.31}, "alignment_and_images_included_in_r²SCAN_eV": 0.08, "reference_sites_in_r²SCAN": [{"neighbours": "4 O at 1.75 to 1.76 Å", "Bader_charge_e": 2.52}]}, {"line": "O 1s", "atom": "O4", "which": "of the O at and around the defect, the one with the largest initial-state shift, which is on or near a site of its own, 3.0 Å from the nearest part of the defect", "neighbours_in_r²SCAN": "2 Ge at 1.75 Å", "Bader_charge_in_r²SCAN_e": -1.27, "against": "the line of O in the perfect crystal", "shift_eV": {"r²SCAN": -0.23, "HSE06": -0.24, "PBEsol": -0.22}, "agreement_between_methods": "The three methods agree on the sign. They span 0.02 eV, or 9% of their mean size.", "parts_in_r²SCAN_eV": {"initial_state": -0.17, "screening": -0.06}, "alignment_and_images_included_in_r²SCAN_eV": 0.08, "reference_sites_in_r²SCAN": [{"neighbours": "2 Ge at 1.75 to 1.76 Å", "Bader_charge_e": -1.26}]}], "structure_in_r²SCAN": {"shape": "One S lies 0.57 Å from a 2-fold site of O, with 2 Ge at 2.15 to 2.17 Å.", "largest_force_eV_per_Å": 0.03, "triplet_above_the_closed_shell_at_this_structure_and_k_point_eV": 3.94, "nearest_and_most_shifted_atoms": {"columns": "atom, x, y and z (Å from the defect's middle), Bader charge (e), and initial-state shift (eV; Ge 2p and O 1s) from its own site in the perfect crystal, or for one of the defect's own atoms from its reference", "rows": ["S1 0.000 0.000 0.000 -0.76 –", "Ge2 -1.932 0.796 -0.523 +2.27 +0.10", "Ge3 0.882 1.249 1.535 +2.26 +0.15", "O4 -2.694 -0.712 -0.996 -1.27 -0.17", "O5 0.595 0.111 -2.922 -1.27 -0.09", "O6 2.723 -0.782 -1.018 -1.25 +0.00", "O7 2.532 1.491 0.962 -1.25 +0.03", "O8 -0.117 -2.979 0.919 -1.26 -0.06", "Ge9 1.661 -1.165 -2.373 +2.52 +0.04", "O10 0.767 0.318 3.027 -1.26 -0.11", "O11 0.618 -2.484 -1.866 -1.26 +0.00", "O12 -2.672 1.550 0.876 -1.25 +0.00", "O13 -2.025 1.877 -1.905 -1.25 +0.05", "O14 0.175 2.801 1.921 -1.25 +0.12", "Ge15 3.284 0.790 -0.474 +2.51 +0.04", "O16 -2.388 -1.556 1.904 -1.26 +0.01", "O17 2.531 -1.546 1.913 -1.26 +0.07"]}, "primitive_cell_Å": ["4.9873 0.0000 0.0000", "-2.4936 4.3191 0.0000", "0.0000 0.0000 5.6746"], "supercell_matrix": [[0, 1, -2], [2, -1, 0], [-3, -2, 0]], "nearest_image_Å": 12.4}, "run_times": ["r²SCAN relaxation in VASP, with core levels and a triplet's single point (126 atoms): 729 s on 16 vCPUs (AMD EPYC).", "r²SCAN relaxation of the perfect cell in VASP, with core levels (126 atoms): 855 s on 16 vCPUs (AMD EPYC).", "r²SCAN single point in VASP, and its Bader charges in critic2, 2 runs (126 atoms): 379 to 512 s each on 16 vCPUs (AMD EPYC).", "r²SCAN single points without a core hole and with each, in VASP, from a semilocal warm-up, 3 runs (126 atoms): 599 to 890 s each on 16 vCPUs (AMD EPYC).", "HSE06 single point without a core hole, in VASP, from a semilocal warm-up, 2 runs (126 atoms): 1,327 to 1,399 s each on 16 vCPUs (AMD EPYC).", "HSE06 single point with a core hole, in VASP, from a semilocal warm-up, 4 runs (126 atoms): 1,204 to 1,567 s each on 16 vCPUs (AMD EPYC).", "PBEsol single points without a core hole and with each, in VASP, from a semilocal warm-up, 3 runs (126 atoms): 282 to 500 s each on 16 vCPUs (AMD EPYC).", "PBEsol single point without a core hole, in VASP, from a semilocal warm-up (126 atoms): 123 s on 16 vCPUs (AMD EPYC)."]}